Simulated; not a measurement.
{"reaction": "TaI2 → TaI + I", "what": "Loss of I from tantalum diiodide as a radical, in the gas", "about": "Each species is calculated as one uncharged molecule in vacuum, in its lowest form found, whatever its form in a real solid, liquid or vapour. Molecules are chosen to fill series, and some have never been made.", "series": ["Loss of I from MI2 as a radical, in the gas", "Loss of X from TaX2 as a radical, in the gas", "Loss of I from TaIₙ as a radical, in the gas"], "method": {"program": "The DFT code, in Gaussian basis sets, with all electrons and scalar relativity (X2C).", "structures": "Shapes, conformers and spins were searched with the learned potential OrbMol-v2. The lowest few of each spin were then relaxed in PBE0-D3(BJ), which also gave the harmonic vibrations. That used x2c-TZVPPall on C and H, and the energies' basis on other atoms.", "energies": "Single points on those structures, each with a search for lower electronic states, in x2c-TZVPPall (quadruple zeta from K on) with added diffuse functions, and with no counterpoise correction. Open shells are unrestricted, and so is a singlet where that lowers it. Each species has the spin that is lowest in ωB97M-V, which is the main method. ωB97M(2) is a double hybrid. Its second-order term can fail badly for a partly filled d shell, above all in the first row.", "CCSD(T)": "On restricted Hartree–Fock orbitals, in x2c-TZVPPall, plus MP2's change on going to x2c-QZVPPall with added diffuse functions. Hf to Hg instead have cc-pwCVTZ-PP and cc-pwCVQZ-PP, with core potentials. The valence is correlated, with any shells just under it, and the rest is frozen. It isn't extrapolated to a complete basis.", "thermal_terms": "An ideal gas at 1 bar, of rigid rotors with PBE0-D3(BJ)'s unscaled harmonic vibrations. The entropy of modes under about 100 cm⁻¹ is damped by Grimme's formula. Only one conformer counts, so entropies and free energies of floppy molecules are rough. All the methods share these terms, and the spin–orbit shift.", "charges_and_bond_orders": "Intrinsic charges and spin populations come from the DFT code's own form of intrinsic atomic orbitals, and bond orders are Wiberg–Mayer indices in similar orbitals.", "spin_orbit_coupling": "Its shift is that of self-consistent two-component PBE0, in a triple-zeta basis with spin–orbit core potentials on heavy atoms. A light degenerate radical has its first-order lowering instead, and a free F, Cl or Br atom has its hydride's shift plus that lowering (an atom's from the DFT code's built-in PBE atom)."}, "check_against_measurements": "On 30 measured transition metals' bond enthalpies (nearly all to F, Cl or methyl, and none of them to Zr or Hf), ωB97M-V is off by a mean of 18 kJ/mol (4.8%), and passes the marks that were set beforehand. Its changes between like molecules are 23% off, and 47 of the 49 clear ones have the right sign. The other methods' mean errors are PBE0-D3(BJ) 3.7%, r²SCAN-D4 6.2%, ωB97M(2) 5.3%, CCSD(T) 3.8% on 25. CCSD(T)'s leaves out 1 case with a free Cu atom or opposed spins, withheld by a rule made after this check showed that such values can be far off.", "check_of_the_search": "Of 139 random reactions that were searched again, with 2.5 times the effort and other random starts, 0 of 263 species and 2 of 32 saddles came out over 4 kJ/mol lower. The largest fall in a barrier was 41 kJ/mol (13%). The reaction enthalpies moved by a mean of 0.1 kJ/mol (0.04%). That leaves out 1 whose repeat hadn't ended.", "doubts": ["TaI has a degenerate ground state, whose spin–orbit lowering (about 34 kJ/mol to first order) is treated only roughly, and may be missed in part or wholly. Every method shares that error.", "Some of these results are doubtful; see the notes after them."], "products_less_reactants": {"enthalpy_at_298_K_kJ_per_mol": {"ωB97M-V": 361.9, "PBE0-D3(BJ)": 397.5, "r²SCAN-D4": 390.4, "ωB97M(2)": 401.3, "CCSD(T)": 386.4}, "agreement": "The 5 values agree on its sign. They span 39 kJ/mol, or 11% of ωB97M-V's.", "its_parts_kJ_per_mol": {"ωB97M-V electronic energy": 399.1, "spin–orbit shift": -35.8, "PBE0-D3(BJ) zero-point energy": -1.4, "heating to 298 K": -0.1}, "PBE0-D3(BJ)_entropy_at_298_K_J_per_mol_K": 119, "ωB97M-V_Gibbs_energy_at_1_bar_kJ_per_mol": {"298 K": 326, "500 K": 300, "700 K": 274}, "D3(BJ)_dispersion's_part_of_PBE0's_value_kJ_per_mol": 5.3}, "the_broken_bond_in_PBE0-D3(BJ)": {"ligand": "I", "distances_Å": {"Ta–I": 2.628}, "bond_order": 1.07, "relaxed_force_constant_N_per_m": 180, "ligand's_intrinsic_charge_e": -0.28, "ligand's_Bader_charge_e": -0.53, "electronic_energy_to_part_the_unrelaxed_fragments_kJ_per_mol": 433, "their_relaxation_afterwards_kJ_per_mol": {"the rest": 0, "the ligand": 0}}, "ceilings_on_the_rate": {"method": "A rough ceiling, as no path was searched: the equilibrium constant, times the rate at which the two products would rejoin if every collision of hard spheres 5 Å across did so, and at most kT/h. A barrier to rejoining, a change of spin or the need to line up makes the real rate lower, perhaps by powers of ten. It's the forward rate alone, in the high-pressure limit, so a small molecule at a reactor's pressure can be far slower, and a surface far faster. The rates aren't checked against measurements, and an error of 10 kJ/mol changes one 8-fold at 300 °C. The methods share their entropies, whose error can be tenfold too, and isn't in the spread.", "200 °C": {"log10_of_the_rate_per_s": {"ωB97M-V": -24.0, "PBE0-D3(BJ)": -27.9, "r²SCAN-D4": -27.1, "ωB97M(2)": -28.3, "CCSD(T)": -26.6}, "spread_across_methods_in_powers_of_ten": 4.3, "in_ωB97M-V": {"set_by": "the products' parting", "ΔH_kJ_per_mol": 361, "log10_of_the_prefactor_of_exp(−ΔH/RT)_per_s": 15.9}}, "300 °C": {"log10_of_the_rate_per_s": {"ωB97M-V": -17.0, "PBE0-D3(BJ)": -20.2, "r²SCAN-D4": -19.5, "ωB97M(2)": -20.5, "CCSD(T)": -19.2}, "spread_across_methods_in_powers_of_ten": 3.6, "in_ωB97M-V": {"set_by": "the products' parting", "ΔH_kJ_per_mol": 361, "log10_of_the_prefactor_of_exp(−ΔH/RT)_per_s": 15.9}}, "400 °C": {"log10_of_the_rate_per_s": {"ωB97M-V": -12.0, "PBE0-D3(BJ)": -14.8, "r²SCAN-D4": -14.2, "ωB97M(2)": -15.1, "CCSD(T)": -13.9}, "spread_across_methods_in_powers_of_ten": 3.1, "in_ωB97M-V": {"set_by": "the products' parting", "ΔH_kJ_per_mol": 361, "log10_of_the_prefactor_of_exp(−ΔH/RT)_per_s": 15.9}}}, "species": [{"species": "TaI2", "name": "tantalum diiodide", "formula": "I2Ta", "spin": "quartet", "⟨S²⟩_in_ωB97M-V": 3.763, "spins_tried": ["doublet", "quartet"], "electronic_energies_of_other_low_spins_over_this_one_kJ_per_mol": {"broken-symmetry doublet (a mixture of spins, with ⟨S²⟩ = 1.20 in ωB97M-V)": {"ωB97M-V": 7.8, "PBE0-D3(BJ)": 29.6, "r²SCAN-D4": 20.5, "ωB97M(2)": 23.4}}, "starts_relaxed": {"by the learned potential": 18, "by DFT, until clearly higher": 6}, "in_PBE0-D3(BJ)": {"bonds_to_the_centre": [{"ligand": "I", "count": 2, "distances_Å": {"Ta–I": 2.628}, "bond_order": 1.07, "relaxed_force_constant_N_per_m": 180, "ligand's_intrinsic_charge_e": -0.28}], "angles_degrees": {"I–Ta–I": [180]}, "centre's_charge_e": {"intrinsic": 0.56, "Bader": 1.06}, "centre's_intrinsic_spin_population": 3.17, "dipole_moment_D": 0.0, "highest_filled_level_eV": -5.99, "orbital_gap_eV": 3.08, "zero_point_energy_kJ_per_mol": 2.6, "entropy_at_298_K_J_per_mol_K": 338, "strongest_harmonic_infrared_bands_[cm⁻¹,km/mol]": [[230, 63]], "atoms_Å": "Ta 0.000 0.000 0.000; I 2.449 -0.059 0.952; I -2.449 0.060 -0.952"}}, {"species": "TaI", "name": "tantalum monoiodide", "formula": "ITa", "spin": "triplet", "⟨S²⟩_in_ωB97M-V": 2.078, "spins_tried": ["singlet", "triplet", "quintet"], "electronic_energies_of_other_low_spins_over_this_one_kJ_per_mol": {"quintet": {"ωB97M-V": 7.4, "PBE0-D3(BJ)": -20.0, "r²SCAN-D4": -12.0, "ωB97M(2)": -5.5}, "broken-symmetry singlet (a mixture of spins, with ⟨S²⟩ = 1.26 in ωB97M-V)": {"ωB97M-V": 29.7, "PBE0-D3(BJ)": 27.3, "r²SCAN-D4": 22.4, "ωB97M(2)": 30.3}}, "starts_relaxed": {"by the learned potential": 30, "by DFT, until clearly higher": 3}, "in_PBE0-D3(BJ)": {"bonds_to_the_centre": [{"ligand": "I", "count": 1, "distances_Å": {"Ta–I": 2.608}, "bond_order": 1.25, "relaxed_force_constant_N_per_m": 180, "ligand's_intrinsic_charge_e": -0.25}], "centre's_charge_e": {"intrinsic": 0.25, "Bader": 0.49}, "centre's_intrinsic_spin_population": 1.97, "dipole_moment_D": 2.16, "highest_filled_level_eV": -5.54, "orbital_gap_eV": 2.83, "zero_point_energy_kJ_per_mol": 1.2, "entropy_at_298_K_J_per_mol_K": 276, "strongest_harmonic_infrared_bands_[cm⁻¹,km/mol]": [[203, 9]], "atoms_Å": "Ta 0.000 0.000 0.000; I -2.523 -0.360 -0.551"}}, {"species": "I", "name": "iodine atom", "formula": "I", "smiles": "[I]", "spin": "doublet", "⟨S²⟩_in_ωB97M-V": 0.753}], "notes_on_the_results": {"doubts": ["In ωB97M-V the broken-symmetry doublet (a mixture of spins, with ⟨S²⟩ = 1.20 in ωB97M-V) of TaI2 is only 8 kJ/mol higher, which is too little to be sure of its spin.", "The methods disagree on the spin of TaI: the quintet is lower in PBE0-D3(BJ) and r²SCAN-D4 and ωB97M(2). Every value is for the triplet."]}, "run_times": ["search over shapes, conformers and spins, with the learned potential OrbMol-v2, 2 runs (2 to 3 atoms): 9 to 14 s each on 4 vCPUs (AMD EPYC).", "PBE0-D3(BJ) relaxations and vibrations, in the DFT code, 3 runs (1 to 3 atoms): 6 to 4,219 s each on 4 vCPUs (AMD EPYC).", "single points in four functionals, with PBE0's charges and bond orders, in the DFT code, 6 runs (1 to 3 atoms): 7 to 914 s each on 4 vCPUs (AMD EPYC).", "PBE0 single points without and with spin–orbit coupling, in the DFT code, 3 runs (1 to 3 atoms): 4 to 205 s each on 4 vCPUs (AMD EPYC).", "CCSD(T) in a triple-zeta basis, and MP2 in a quadruple-zeta one, in the DFT code (3 atoms): 114 s on 16 vCPUs (AMD EPYC).", "CCSD(T) in a triple-zeta basis, and MP2 in a quadruple-zeta one, in the DFT code (2 atoms): 157 s on 8 vCPUs (AMD EPYC).", "CCSD(T) in a triple-zeta basis, and MP2 in a quadruple-zeta one, in the DFT code (1 atoms): 5 s on 4 vCPUs (AMD EPYC).", "PBE0-D3(BJ) single points of the two unrelaxed fragments, in the DFT code (2 atoms): 72 s on 4 vCPUs (AMD EPYC)."]}